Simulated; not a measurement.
{"material": "amorphous B₀.₆Be₀.₄O₁.₃ on 4H-SiC", "family": "amorphous insulators on GaN and silicon carbide", "design": {"channel": "4H-SiC", "host": "B", "guest": "Be", "share": 0.4, "nitrogen": 0}, "what": "one cell of amorphous B₀.₆Be₀.₄O₁.₃", "formula": "Be24B36O78", "method": "Quenched from the melt with the learned potential PET-MAD, which also gave the vibrations, and relaxed with its cell in r²SCAN (our DFT code). The gap with vibrations is from one snapshot, so its difference from the gap at rest is noisy. A gap is at Γ. It passes over one filled level for every 20 anions, and up to as many empty ones that are spread over fewer than ten atoms. The optical permittivity is from r²SCAN in VASP.", "check_against_measurements": {"summary": "Barriers for holes were compared with 18 photoemission values from three groups, mostly of simple oxides on GaN. A change of insulator within one group's values was 0.63 eV off, against 1.03 eV for predicting no change, but among the metal oxides alone it was hardly better than predicting no change. Barriers for electrons failed the same check (1.6 eV off, no better than no change), and oxynitrides, the interface's own dipole and the other properties are unchecked.", "properties": {"barrier for holes": {"bar": "missed, with an error in a change of 0.63 eV, where 0.5 was allowed and predicting no change gives 1.03", "least_change_taken_as_resolved": "0.65 eV"}}, "failed": {"barrier for electrons": "an error in a change of 1.63 eV, against a bar of 0.50 and 1.60 for predicting no change"}}, "known_limit": "Against 12 measured cases on GaN and SiC, ten of this method's conduction edges were within about 0.8 eV, as often high as low. MgO's was about 3 eV too low, and that of an oxide of Al and Ti 1.5 eV too high. So a change in the barrier for electrons between insulators was no better than predicting none.", "caveats": ["By our own rule, a cell is partly crystallised if its cations' strongest Bragg peak is over half a perfect crystal's. Glassy ones have 0.15 to 0.4 of it, and some lie between.", "The hybrid's gaps of these glasses can miss those of real films by about 2 eV either way. Silica's is 9.9 eV against a measured 8.9 (Afanas'ev and Stesmans, 2000), and MgO's barriers on GaN are 2.3 eV for holes and 0.1 for electrons, against a measured 1.2 and 2.8 (Supardan and colleagues, 2019)."], "quench_ps": 14.1, "partly_crystallised": false, "density_g_cm3": 1.945, "optical_permittivity_zz": 2.255, "gap_ev": {"r2scan": 5.788, "hse06": 6.964, "dielectric_dependent_pbe0": 9.642, "dielectric_dependent_pbe0_with_vibrations": 9.304}, "cations": {"B": {"anions_around": 3.0, "median_bond_angstrom": 1.371}, "Be": {"anions_around": 3.458, "median_bond_angstrom": 1.605}}, "largest_force_left_ev_angstrom": 0.065, "structure_from_learned_potential": {"lattice_angstrom": [[11.68, 0.0, 0.0], [0.0, 11.68, 0.0], [0.0, 0.0, 11.68]], "sites_fractional": [["O", 0.8298, 0.1326, 0.8559], ["O", 0.5802, 0.8353, 0.2801], ["B", 0.2791, 0.9541, 0.1576], ["O", 0.1163, 0.0915, 0.5931], ["O", 0.3545, 0.27, 0.0958], ["O", 0.1572, 0.984, 0.9015], ["O", 0.5572, 0.8059, 0.6759], ["B", 0.7191, 0.8053, 0.0718], ["B", 0.3695, 0.769, 0.4597], ["O", 0.8108, 0.5871, 0.5356], ["O", 0.6773, 0.5792, 0.3276], ["B", 0.0839, 0.8966, 0.8978], ["B", 0.5697, 0.4535, 0.1031], ["O", 0.1136, 0.6007, 0.4766], ["Be", 0.9056, 0.1606, 0.9589], ["O", 0.535, 0.6029, 0.486], ["Be", 0.5384, 0.8199, 0.9416], ["B", 0.1532, 0.4889, 0.9534], ["O", 0.8083, 0.0914, 0.2815], ["B", 0.6053, 0.5934, 0.4064], ["O", 0.8319, 0.5736, 0.1712], ["Be", 0.1719, 0.1052, 0.8863], ["O", 0.9873, 0.7441, 0.1261], ["O", 0.9895, 0.6769, 0.8418], ["B", 0.8438, 0.6818, 0.4672], ["O", 0.2177, 0.7049, 0.2048], ["O", 0.1009, 0.9722, 0.4346], ["O", 0.7439, 0.1879, 0.6721], ["O", 0.5008, 0.0267, 0.3561], ["B", 0.7749, 0.8899, 0.76], ["Be", 0.758, 0.1365, 0.4159], ["O", 0.3323, 0.6864, 0.5281], ["O", 0.4938, 0.1682, 0.2423], ["B", 0.1937, 0.2311, 0.3489], ["O", 0.5806, 0.3433, 0.129], ["O", 0.9116, 0.2819, 0.2264], ["B", 0.904, 0.5933, 0.8036], ["Be", 0.8114, 0.5521, 0.3099], ["B", 0.1902, 0.1312, 0.6732], ["B", 0.5634, 0.8797, 0.1769], ["O", 0.7619, 0.8425, 0.8564], ["O", 0.2691, 0.4234, 0.7345], ["Be", 0.0383, 0.6157, 0.369], ["O", 0.3419, 0.488, 0.5562], ["B", 0.3176, 0.6975, 0.2699], ["B", 0.4507, 0.0446, 0.2366], ["O", 0.7942, 0.6207, 0.813], ["Be", 0.8763, 0.9692, 0.0623], ["B", 0.5521, 0.1353, 0.3446], ["B", 0.1127, 0.2787, 0.0041], ["O", 0.9484, 0.4951, 0.7629], ["B", 0.031, 0.2795, 0.2231], ["O", 0.8836, 0.1027, 0.0729], ["Be", 0.86, 0.1606, 0.1856], ["Be", 0.0279, 0.2351, 0.7997], ["B", 0.2147, 0.5253, 0.7501], ["O", 0.585, 0.2693, 0.81], ["B", 0.0223, 0.8095, 0.0422], ["O", 0.9794, 0.9104, 0.0004], ["O", 0.8171, 0.3972, 0.5964], ["O", 0.8052, 0.0076, 0.452], ["Be", 0.0992, 0.6599, 0.9262], ["O", 0.8204, 0.7872, 0.4898], ["O", 0.1882, 0.5595, 0.8621], ["O", 0.3221, 0.919, 0.0567], ["O", 0.4508, 0.8464, 0.4934], ["O", 0.1052, 0.5634, 0.0304], ["Be", 0.4814, 0.264, 0.1518], ["Be", 0.8534, 0.4146, 0.7279], ["B", 0.3736, 0.5284, 0.1688], ["B", 0.3973, 0.9799, 0.9864], ["O", 0.8395, 0.4396, 0.3941], ["O", 0.103, 0.2989, 0.1299], ["Be", 0.2587, 0.3408, 0.1768], ["B", 0.1543, 0.8042, 0.2405], ["O", 0.7614, 0.3897, 0.8264], ["O", 0.3049, 0.12, 0.6639], ["O", 0.4675, 0.9228, 0.9175], ["O", 0.0138, 0.2389, 0.9371], ["B", 0.0075, 0.7637, 0.7544], ["Be", 0.7214, 0.709, 0.8744], ["B", 0.8541, 0.0057, 0.3475], ["O", 0.6301, 0.8963, 0.5069], ["O", 0.5784, 0.721, 0.8584], ["O", 0.3308, 0.0314, 0.2274], ["O", 0.9998, 0.7316, 0.6457], ["Be", 0.2399, 0.584, 0.537], ["B", 0.5472, 0.8452, 0.5687], ["B", 0.3322, 0.4022, 0.6354], ["Be", 0.8711, 0.313, 0.3621], ["O", 0.6342, 0.1826, 0.4019], ["O", 0.2657, 0.4807, 0.1619], ["O", 0.1838, 0.5971, 0.6668], ["Be", 0.6088, 0.1865, 0.7014], ["Be", 0.9544, 0.6332, 0.1857], ["O", 0.1168, 0.7874, 0.9685], ["O", 0.6587, 0.5243, 0.0718], ["B", 0.8232, 0.4748, 0.5081], ["O", 0.9018, 0.6456, 0.3668], ["B", 0.4007, 0.1872, 0.6455], ["O", 0.0765, 0.2517, 0.3261], ["O", 0.3934, 0.6134, 0.2497], ["Be", 0.0773, 0.6426, 0.597], ["Be", 0.8284, 0.2624, 0.5816], ["O", 0.9245, 0.2499, 0.7161], ["O", 0.2721, 0.2936, 0.2975], ["O", 0.2135, 0.1441, 0.4247], ["O", 0.1753, 0.9078, 0.1937], ["O", 0.789, 0.9346, 0.6644], ["Be", 0.7676, 0.9009, 0.5304], ["O", 0.848, 0.2282, 0.4574], ["B", 0.5329, 0.7102, 0.7451], ["O", 0.7815, 0.8915, 0.1046], ["O", 0.3337, 0.7817, 0.3478], ["Be", 0.4329, 0.5961, 0.5807], ["B", 0.1421, 0.0707, 0.4808], ["O", 0.515, 0.9823, 0.153], ["O", 0.2032, 0.1845, 0.9916], ["O", 0.4764, 0.6203, 0.7057], ["B", 0.6702, 0.3338, 0.8226], ["Be", 0.5534, 0.9049, 0.3916], ["O", 0.3862, 0.3018, 0.6195], ["O", 0.052, 0.5641, 0.2471], ["O", 0.5972, 0.8144, 0.0745], ["O", 0.9417, 0.9379, 0.3108], ["O", 0.387, 0.1006, 0.9832], ["O", 0.4597, 0.4998, 0.0993], ["O", 0.161, 0.3766, 0.9493], ["O", 0.754, 0.6975, 0.0266], ["O", 0.1428, 0.1748, 0.7733], ["B", 0.8306, 0.1832, 0.7541], ["O", 0.0846, 0.7974, 0.3335], ["B", 0.0397, 0.9055, 0.3633], ["B", 0.318, 0.1837, 0.0261], ["B", 0.7469, 0.5945, 0.0927], ["O", 0.5049, 0.1407, 0.6463], ["Be", 0.152, 0.5657, 0.1628], ["O", 0.0352, 0.8691, 0.7914]]}, "structure_after_r2scan": {"lattice_angstrom": [[11.627, 0.099, -0.095], [0.099, 11.733, -0.071], [-0.095, -0.071, 11.604]], "sites_fractional": [["O", 0.8343, 0.1287, 0.8486], ["O", 0.5785, 0.8374, 0.2864], ["B", 0.2735, 0.956, 0.1539], ["O", 0.1124, 0.1015, 0.5944], ["O", 0.3543, 0.2709, 0.0969], ["O", 0.1461, 0.9841, 0.9013], ["O", 0.56, 0.806, 0.6794], ["B", 0.7182, 0.8015, 0.0756], ["B", 0.37, 0.7699, 0.4618], ["O", 0.8165, 0.5884, 0.5381], ["O", 0.6809, 0.5813, 0.3258], ["B", 0.0763, 0.8946, 0.8957], ["B", 0.5739, 0.449, 0.1038], ["O", 0.121, 0.5942, 0.4734], ["Be", 0.9053, 0.1563, 0.9574], ["O", 0.5397, 0.6052, 0.4849], ["Be", 0.5389, 0.8183, 0.9448], ["B", 0.1542, 0.4851, 0.9516], ["O", 0.8008, 0.0918, 0.2767], ["B", 0.6091, 0.5955, 0.4048], ["O", 0.8353, 0.5724, 0.1714], ["Be", 0.1675, 0.1034, 0.8902], ["O", 0.99, 0.7426, 0.1244], ["O", 0.9933, 0.6715, 0.8358], ["B", 0.847, 0.6831, 0.4702], ["O", 0.2169, 0.7064, 0.205], ["O", 0.0963, 0.9825, 0.433], ["O", 0.7451, 0.1928, 0.6679], ["O", 0.4915, 0.0285, 0.3595], ["B", 0.7774, 0.8897, 0.7599], ["Be", 0.752, 0.1361, 0.4086], ["O", 0.3356, 0.685, 0.5267], ["O", 0.4904, 0.1672, 0.2425], ["B", 0.1905, 0.2432, 0.3537], ["O", 0.5838, 0.3381, 0.1269], ["O", 0.909, 0.2792, 0.2225], ["B", 0.9069, 0.5866, 0.8014], ["Be", 0.8158, 0.5539, 0.3108], ["B", 0.188, 0.1375, 0.6766], ["B", 0.5607, 0.8787, 0.1818], ["O", 0.7643, 0.8398, 0.8547], ["O", 0.2786, 0.4188, 0.7301], ["Be", 0.0398, 0.606, 0.3693], ["O", 0.3512, 0.486, 0.5531], ["B", 0.3173, 0.6995, 0.2715], ["B", 0.4444, 0.0453, 0.2371], ["O", 0.7973, 0.617, 0.813], ["Be", 0.8726, 0.9648, 0.0589], ["B", 0.5443, 0.135, 0.3484], ["B", 0.1106, 0.2783, 0.009], ["O", 0.953, 0.4875, 0.7636], ["B", 0.0287, 0.2872, 0.2244], ["O", 0.8807, 0.0973, 0.0696], ["Be", 0.8566, 0.1582, 0.1819], ["Be", 0.0286, 0.2427, 0.8086], ["B", 0.2224, 0.52, 0.7485], ["O", 0.5848, 0.2773, 0.805], ["B", 0.0228, 0.8053, 0.0386], ["O", 0.9748, 0.904, 0.9951], ["O", 0.8127, 0.3978, 0.595], ["O", 0.8002, 0.0074, 0.4477], ["Be", 0.1025, 0.6568, 0.9227], ["O", 0.8159, 0.7872, 0.491], ["O", 0.1938, 0.5524, 0.8612], ["O", 0.3177, 0.9205, 0.053], ["O", 0.4488, 0.8484, 0.4984], ["O", 0.1071, 0.5623, 0.0277], ["Be", 0.4833, 0.262, 0.1507], ["Be", 0.8636, 0.3991, 0.7295], ["B", 0.3767, 0.5291, 0.1721], ["B", 0.3955, 0.9792, 0.9865], ["O", 0.8455, 0.4411, 0.3941], ["O", 0.1027, 0.3036, 0.1336], ["Be", 0.2607, 0.3437, 0.1803], ["B", 0.1527, 0.8068, 0.2395], ["O", 0.7653, 0.3884, 0.8294], ["O", 0.3032, 0.1257, 0.6681], ["O", 0.4672, 0.9207, 0.9192], ["O", 0.01, 0.2387, 0.9443], ["B", 0.008, 0.7575, 0.7489], ["Be", 0.7251, 0.7079, 0.873], ["B", 0.8487, 0.0056, 0.343], ["O", 0.6267, 0.9034, 0.5132], ["O", 0.5805, 0.7204, 0.861], ["O", 0.3238, 0.0354, 0.2241], ["O", 0.0024, 0.7244, 0.6391], ["Be", 0.2475, 0.581, 0.5343], ["B", 0.547, 0.8493, 0.5739], ["B", 0.341, 0.3988, 0.6295], ["Be", 0.8732, 0.3136, 0.3598], ["O", 0.6262, 0.1812, 0.4087], ["O", 0.2689, 0.4819, 0.1632], ["O", 0.192, 0.5936, 0.666], ["Be", 0.6095, 0.1879, 0.7022], ["Be", 0.9569, 0.6331, 0.1828], ["O", 0.1175, 0.7843, 0.9656], ["O", 0.6628, 0.5175, 0.0709], ["B", 0.8265, 0.4762, 0.5095], ["O", 0.9063, 0.6461, 0.37], ["B", 0.4021, 0.1847, 0.6453], ["O", 0.0728, 0.2731, 0.3326], ["O", 0.3946, 0.6151, 0.253], ["Be", 0.0846, 0.6375, 0.5938], ["Be", 0.8048, 0.2677, 0.5682], ["O", 0.9242, 0.262, 0.727], ["O", 0.272, 0.2992, 0.3024], ["O", 0.2066, 0.153, 0.4255], ["O", 0.1717, 0.9082, 0.1896], ["O", 0.7927, 0.9369, 0.6659], ["Be", 0.7663, 0.9035, 0.5309], ["O", 0.8392, 0.2295, 0.45], ["B", 0.5355, 0.7105, 0.7463], ["O", 0.7805, 0.8884, 0.1051], ["O", 0.3332, 0.7846, 0.3495], ["Be", 0.4394, 0.5958, 0.579], ["B", 0.1372, 0.08, 0.481], ["O", 0.5096, 0.98, 0.1558], ["O", 0.1999, 0.1815, 0.9983], ["O", 0.4805, 0.6208, 0.705], ["B", 0.6713, 0.339, 0.8226], ["Be", 0.5478, 0.9084, 0.3972], ["O", 0.3915, 0.2969, 0.6093], ["O", 0.0542, 0.5624, 0.2447], ["O", 0.5956, 0.8118, 0.0799], ["O", 0.9392, 0.9404, 0.3066], ["O", 0.3862, 0.0996, 0.9851], ["O", 0.4645, 0.4987, 0.105], ["O", 0.1582, 0.3726, 0.949], ["O", 0.7521, 0.6941, 0.0282], ["O", 0.1416, 0.178, 0.7794], ["B", 0.8342, 0.1871, 0.7513], ["O", 0.0873, 0.8043, 0.3348], ["B", 0.039, 0.9115, 0.3619], ["B", 0.3166, 0.1828, 0.0291], ["B", 0.7481, 0.5907, 0.0921], ["O", 0.5056, 0.1342, 0.6518], ["Be", 0.1544, 0.5668, 0.1618], ["O", 0.031, 0.8636, 0.7867]]}, "run_times": ["r²SCAN and HSE06 on the channel's crystal in our DFT code (8 atoms): 8 s on 16 vCPUs (Intel Xeon).", "melt, quench and vibrations of the glass with PET-MAD, 6 runs (138 atoms): 2,445 to 4,229 s each on 4 vCPUs (AMD EPYC).", "r²SCAN relaxation of the glass in our DFT code, 6 runs (138 atoms): 174 to 626 s each on 16 vCPUs (Intel Xeon).", "levels of the glass in our DFT code, once with HSE06 and twice with dielectric-dependent PBE0, 6 runs (138 atoms): 273 to 420 s each on 16 vCPUs (Intel Xeon).", "melt and quench of the insulator on the channel with PET-MAD, 10 runs (311 atoms): 763 to 2,041 s each on 16 vCPUs (AMD EPYC, Intel Xeon).", "r²SCAN relaxation of the stack in our DFT code, 10 runs (407 atoms): 198 to 306 s each on 16 vCPUs (Intel Xeon)."]}